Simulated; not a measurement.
{"formula": "Y2ScSbO7", "space_group": "Imma", "property": "electric field gradients and quadrupole couplings", "method": {"name": "r²SCAN", "program": "dft", "known_error": "In our tests on 74 crystals, 83 quadrupole couplings of various elements lay typically 10% from the measured ones, and within 25% four times in five, though small ones can be far off."}, "notes": ["The gradients are for atoms at rest. Vzz is the tensor's principal value of largest size. A coupling is the size of eQVzz/h, for the isotope's tabulated quadrupole moment Q (Stone, IAEA, INDC(NDS)-0833, 2021). A site's number counts its element's sites in the structure's order.", "Spin–orbit coupling is left out, which can move the gradients at and beside Sb. In our tests it moved some heavy elements' by next to nothing, and Bi's in Bi₂Se₃ by over half.", "The remaining notes are on the crystal's structure and ground state.", "The gap in r²SCAN is typically 20 to 30% too narrow, by our tests."], "caution": "Some of these results are doubtful; see the notes after them.", "values": {"sites": {"Y1": {"Vzz_1e21_V_per_m2": -8.35, "asymmetry": 0.88}, "Y2": {"Vzz_1e21_V_per_m2": -13.3, "asymmetry": 0.47}, "Sc": {"Vzz_1e21_V_per_m2": 5.3, "asymmetry": 0.39, "isotope": "45Sc", "quadrupole_coupling_size_MHz": 28.2, "highest_NQR_line_MHz": 5.95}, "Sb": {"Vzz_1e21_V_per_m2": 12.0, "asymmetry": 0.37, "Vzz_axis": "at 79° to its shortest bond (to O)", "isotope": "121Sb", "quadrupole_coupling_size_MHz": 157, "highest_NQR_line_MHz": 46.0}, "O1": {"Vzz_1e21_V_per_m2": 0.8, "asymmetry": 0.68, "isotope": "17O", "quadrupole_coupling_size_MHz": 0.497, "highest_NQR_line_MHz": 0.139}, "O2": {"Vzz_1e21_V_per_m2": -7.43, "asymmetry": 0.74, "isotope": "17O", "quadrupole_coupling_size_MHz": 4.6, "highest_NQR_line_MHz": 1.27}, "O3": {"Vzz_1e21_V_per_m2": -2.26, "asymmetry": 0.52, "isotope": "17O", "quadrupole_coupling_size_MHz": 1.4, "highest_NQR_line_MHz": 0.401}, "O4": {"Vzz_1e21_V_per_m2": 7.38, "asymmetry": 0.14, "isotope": "17O", "quadrupole_coupling_size_MHz": 4.57, "highest_NQR_line_MHz": 1.37}}}, "structure": {"cell": {"a": 7.274, "b": 7.374, "c": 10.327}, "sites": [["Y", "4a", 0, 0, 0], ["Y", "4c", 0.25, 0.25, 0.25], ["Sc", "4d", 0.25, 0.25, 0.75], ["Sb", "4b", 0, 0, 0.5], ["O", "4e", 0, 0.25, 0.1293], ["O", "4e", 0, 0.25, 0.4281], ["O", "4e", 0, 0.25, 0.8495], ["O", "16j", 0.2006, 0.0291, 0.6255]], "relaxed_in": "r²SCAN", "starting_structure": "a guess, made by putting other elements into another crystal's structure, and relaxing or resizing it with learned potentials"}, "ground_state": {"method": "r²SCAN", "program": "dft", "energy_above_hull_meV_per_atom": 0, "magnetic_order": "none"}, "notes_on_the_results": {"notes": ["By Löwdin's projections, Sb's p orbital along the axis of Vzz holds 0.59 electrons, and the two across it 0.60 each on average. These counts move charge from anions to cations, so they compare only between sites with like neighbours, and to about 0.03 electron. In our tests an imbalance of under 0.2 electron followed the gradient poorly.", "Where the asymmetry is near 1, Vzz's sign and axis say little."]}, "run_times": {"this_property": ["r²SCAN single point with electric field gradients (22 atoms, 5×5×5 k-mesh): 19 s on 4 vCPUs (AMD EPYC).", "r²SCAN single point (22 atoms, 5×5×5 k-mesh): 27 s on 4 vCPUs (AMD EPYC).", "Together these used 3.1 vCPU-minutes."]}}